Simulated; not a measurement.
{"formula": "B0.933V0.067N", "space_group": "P6_3/mmc", "property": "random alloy", "of": {"alloy": "B1-xVxN", "x": 0.067}, "method": {"name": "r²SCAN+rVV10 on a special quasirandom cell of 60 atoms, at 0 K and without the entropy of mixing; the gap is HSE06's without spin–orbit coupling, from that cell's highest filled level to its lowest empty one", "program": "The DFT code, and icet 4.0 for the arrangement", "known_error": "In our tests on 44 magnetic insulators of 3d metals, HSE06 missed the measured gap, mostly an edge of absorption, by 0.7 eV on average, and was usually too wide."}, "notes": ["The gap is that of one small arrangement, whose outermost levels may lie on a few atoms, so it can differ in a larger cell.", "In our tests two codes' mixing energies differed by up to 1.3 meV per atom, which here would be 0.04 eV in the interaction parameter.", "The cell's spins were started in the antiferromagnetic order that was found for VN. No other start was tried, so a lower state may exist, and a real alloy's spins may be disordered. The mixing energy is taken from each end member's own lowest state, which for BN has no moments.", "Without a U, r²SCAN's gap in a compound with moments on an open d shell can be several times too narrow, or missing.", "HSE06 can hold up the moments of an open d shell, and open a false gap in a compound that is really a metal, or make a real gap far too wide.", "r²SCAN+rVV10 can choose the wrong magnetic order for an end member, or give one to a crystal that really has none.", "The cell holds only 2 V atoms, so it is a rough stand-in for a random alloy.", "The distances are means over each shared site's 3 nearest atoms."], "caution": "Some of these results are doubtful; see the notes after them.", "values": {"band_gap_eV": 2.42, "mixing_energy_meV_per_atom": 142.3, "interaction_parameter_eV_per_shared_site": 4.574, "formation_energy_eV_per_atom": -1.257, "net_spin_moment_μB_per_atom": 0.0, "mean_sizes_of_spin_moments_in_atomic_spheres_μB": {"V": 0.72}, "density_g_per_cm3": 2.39, "volume_Å3_per_atom": 9.56, "volume_above_vegards_law_percent": 6.0, "mean_nearest_neighbour_distances_Å": {"B–N": 1.45, "V–N": 1.8}}, "structure": {"cell": {"a": 2.528, "c": 6.912}, "sites": [[{"B": 0.933, "V": 0.067}, "2c", "1/3", "2/3", 0.25], ["N", "2d", "1/3", "2/3", 0.75]], "relaxed_in": "r²SCAN+rVV10", "starting_structure": "one between the relaxed BN and VN, both begun in the structure of BN, which is a measured one from the Crystallography Open Database"}, "ground_state": {"method": "r²SCAN+rVV10", "program": "dft", "energy_above_hull_meV_per_atom": 154}, "notes_on_the_results": {"notes": ["VN keeps this space group, but differs much from BN in its atoms' places or its cell's shape, and the mixing energy and Vegard's law are taken from that form.", "By a learned potential, BN would distort in this structure and gain 4 meV per atom. Its energy and volume leave that out, while the alloy's cell was free to distort, so the mixing energy may be too low, and the departure from Vegard's law may be the distortion's.", "Among measured and predicted phases the hull is of BN (P6_3/mmc) and VN (P-6m2), and lies 12 meV per atom below those end members.", "The structure is the supercell's average, in BN's symmetry, and the atoms lie up to 0.61 Å from its sites. A learned potential took the relaxation's first steps, and DFT finished it.", "The formation energy is relative to α-rhombohedral B, bcc V and N₂ molecules."]}, "run_times": {"this_property": ["r²SCAN+rVV10 single point (4 atoms, 324 k-points, spin-polarised): 4 s on 4 vCPUs (Intel Xeon).", "r²SCAN+rVV10 relaxation, 3 runs (4 atoms): from 6 s (324 k-points, 2 steps) to 31 s (324 k-points, 10 steps) on 4 vCPUs (Intel Xeon), summing to 43 s.", "r²SCAN+rVV10 single point with band energies, 3 runs (4 atoms, 324 k-points): from 4 s (bands at 38 k-points) to 5 s (bands at 140 k-points) on 4 vCPUs (Intel Xeon), summing to 13 s.", "The learned potential PET-OMat, first guess at the structure, which DFT may not use (4 atoms): 14 s on 4 vCPUs (AMD EPYC).", "r²SCAN+rVV10 single point, 23 runs: from 3 s (4 atoms, 972 k-points, light settings) to 18 s (8 atoms, 486 k-points, spin-polarised, light settings) on 4 vCPUs (Intel Xeon), summing to 2.8 min.", "r²SCAN+rVV10 single point, 5 runs (spin-polarised): from 4 s (8 atoms, 540 k-points, light settings) to 10 min (60 atoms, 294 k-points) on 16 vCPUs, summing to 10 min.", "r²SCAN+rVV10 relaxation, 6 runs (4 atoms): from 9 s (448 k-points, 4 steps) to 32 s (192 k-points, spin-polarised, 19 steps) on 4 vCPUs (Intel Xeon), summing to 1.7 min.", "r²SCAN+rVV10 relaxation, 3 runs (7 steps): from 6 s (4 atoms, 6,400 k-points) to 7.6 min (60 atoms, 4×4×4 k-mesh, spin-polarised) on 16 vCPUs, summing to 7.9 min.", "r²SCAN+rVV10 single point with band energies, 3 runs (spin-polarised): from 24 s (4 atoms, 6,400 k-points, bands at 390 k-points) to 5.4 min (60 atoms, 294 k-points, bands at 156 k-points) on 16 vCPUs, summing to 9.6 min.", "The learned potential PET-OMat, relaxations of the shaken end members, with the choice of their supercell (60 atoms): 57 s on 4 vCPUs (Intel Xeon).", "icet and the learned potential PET-OMat, search for a special quasirandom structure, and its relaxation to start DFT from (60 atoms): 92 s on 4 vCPUs (Intel Xeon).", "r²SCAN+rVV10 relaxation, unconverged, 3 runs (60 atoms, 4×4×4 k-mesh, spin-polarised): from 2.4 min (6 steps) to 11 min (7 steps) on 16 vCPUs, summing to 20 min.", "HSE06 single point with band energies (60 atoms, 18 k-points, bands at 2 k-points, spin-polarised): 4.5 min on 32 vCPUs (Intel Xeon).", "Together these used 16 vCPU-hours.", "Its runs, timed or not, include those on its pure end members."]}}